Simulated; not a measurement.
{"formula": "YCrO4F", "space_group": "C2/m", "property": "relaxed structure and formation energy", "method": {"name": "r²SCAN", "program": "dft", "known_error": "On oxides and halides in our tests, it missed measured formation enthalpies by 0.07 eV per atom and volumes by 1% on average. Its competing phases and elements may have used any of our builds. Put on one zero, their energies agreed within 0.13 meV per atom in nine of ten, but about one magnetic run in fifty ended in another state."}, "notes": ["A learned potential took the relaxation's first steps, and DFT finished it. No distortion of lower symmetry was looked for, except any that an order of spins or orbitals brings, so the crystal may be unstable against one.", "The hull is built from a list of measured and predicted phases of these elements, in the same method. Most of those were relaxed by a learned potential and then loosely by DFT, which in a few left the potential's cell as it was.", "In our tests the cohesive energies of 22 transition metals missed by 0.4 eV per atom on average, and a compound carries its elements' errors in proportion.", "A label such as O1 counts that element's sites, in the structure's order.", "Our list of phases has no other structure of this formula, so none was compared.", "In a chromate or an alkali metal's vanadate, the gap in r²SCAN can be too wide, as four were by 15 to 23% in our tests."], "values": {"formation_energy_eV_per_atom": -2.866, "energy_above_hull_meV_per_atom": 4, "cohesive_energy_eV_per_atom": 5.7, "band_gap_eV": 2.66, "gap_is_direct": false, "least_direct_gap_eV": 2.83, "density_g_per_cm3": 3.56, "volume_Å3_per_atom": 14.93, "magnetic_order": "none", "dimensions_of_bonding": 3, "is_polar": false, "nearest_neighbours_Å": {"Cr–O": 1.61, "Y–F": 2.18}, "neighbours": {"Y": "2 F at 2.18 and 2.21 Å and 6 O at 2.30 to 2.51 Å [distorted YF₂O₆ triangular dodecahedron]", "Cr": "4 O (2 at 1.61 and 2 at 1.66 Å) [CrO₄ tetrahedron, angles 103 to 112°]", "O1": "1 Cr at 1.61 Å and 1 Y at 2.36 Å", "O2": "1 Cr at 1.61 Å and 1 Y at 2.35 Å", "O3": "1 Cr at 1.66 Å and 2 Y at 2.30 and 2.51 Å", "F": "2 Y at 2.18 and 2.21 Å (111° apart)"}, "shortest_distances_of_other_pairs_Å": {"Y–Cr": 3.19, "Y–Y": 3.62, "Cr–Cr": 3.92}, "lowest_mixture_of_other_formulas": [{"formula": "Y2Cr3O12", "space_group": "Pba2", "share_of_atoms": 0.809, "formation_energy_eV_per_atom": -2.49, "structure_is_by_analogy": true}, {"formula": "YF3", "space_group": "Pnma", "share_of_atoms": 0.191, "formation_energy_eV_per_atom": -4.486, "structure_is_from": "the Materials Project"}], "energy_above_that_mixture_meV_per_atom": 4}, "structure": {"cell": {"a": 9.204, "b": 7.156, "c": 6.625, "beta": 106.63}, "sites": [["Y", "4i", 0.2046, 0, 0.1053], ["Cr", "4i", 0.3499, 0, 0.7225], ["O", "4i", 0.2594, 0, 0.476], ["O", "4i", 0.4697, 0, 0.2462], ["O", "8j", 0.1983, 0.3185, 0.153], ["F", "4i", 0.0143, 0, 0.8197]], "relaxed_in": "r²SCAN", "before_relaxation": {"source": "a calculated one from the Alexandria database", "space_group": "C2/m", "cell": {"a": 9.316, "b": 7.247, "c": 6.717, "beta": 106.65}, "sites": [["Y", "4i", 0.2046, 0, 0.1057], ["Cr", "4i", 0.3493, 0, 0.7228], ["O", "4i", 0.2597, 0, 0.4751], ["O", "4i", 0.4693, 0, 0.2443], ["O", "8j", 0.1995, 0.318, 0.153], ["F", "4i", 0.0141, 0, 0.8206]]}}, "notes_on_the_results": {"notes": ["Through its 6 O and 2 F, Y shares edges with 3 Y and 1 Cr, and corners with 4 Cr. Through its 4 O, Cr shares an edge with 1 Y, and corners with 4 Y.", "The formation energy is relative to hcp Y (ferromagnetic in r²SCAN, unlike the real metal; the moments lower that metal by about 40 meV per Y atom), antiferromagnetic bcc Cr, O₂ molecules and F₂ molecules.", "The relaxed crystal is itself among the listed phases, one from Alexandria.", "No moments survive from a start with parallel spins.", "The band gap is indirect, from Γ to the zone-boundary point k = (0, 0, 0.5). The least direct gap lies at a point near k = (0, 0, 0.3). Here k is in the reciprocal axes of the conventional cell."]}, "run_times": {"relaxation_and_ground_state": ["The learned potential PET-OMat, first guess at the structure, which DFT may not use (14 atoms): 10 s on 4 vCPUs (AMD EPYC).", "r²SCAN single point, 2 runs (14 atoms): 15 s (48 k-points, spin-polarised) and 16 s (192 k-points) on 4 vCPUs (AMD EPYC).", "r²SCAN relaxation (14 atoms, 48 k-points, 6 steps): 7 s on 16 vCPUs (AMD EPYC).", "r²SCAN single point with band energies (14 atoms, 48 k-points, bands at 107 k-points): 10 s on 16 vCPUs (AMD EPYC).", "r²SCAN single point with band energies, 2 runs (14 atoms, 48 k-points): 6 s (bands at 15 k-points) and 12 s (bands at 30 k-points) on 4 vCPUs (AMD EPYC).", "Together these used 8.5 vCPU-minutes."]}}